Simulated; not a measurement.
{"formula": "CsAsF6", "space_group": "R-3", "property": "infrared spectrum", "method": {"name": "r²SCAN, from the harmonic vibrations at Γ and the Born charges", "program": "dft", "known_error": "In our tests of r²SCAN on 200 measured infrared and Raman lines of 41 crystals, half of the frequencies were within 1.6% and nine in ten within 7%, soft ones worst, but no intensity was compared with a measurement."}, "notes": ["By symmetry, the optical modes are 3Ag + 3Eg, seen in Raman spectra alone; and 4Au + 4Eu, seen in infrared spectra alone.", "Only a few kinds of bond are examined in naming a mode's motion, so it may also stretch others.", "The lines are at their harmonic, transverse frequencies. Stability away from Γ wasn't calculated. Intensities are areas, averaged over directions and for a mole of the formula as it's written. A relative one has the largest as 100, and is null where symmetry forbids the line. Brackets give the direction of the field that is absorbed. Only the main shares of the kinetic energy are given.", "The remaining notes are on the crystal's structure and ground state.", "The gap of a halide in r²SCAN is typically 25 to 35% too narrow, by our tests."], "structure": {"cell": {"a": 7.707, "c": 7.913}, "sites": [["Cs", "3a", 0, 0, 0], ["As", "3b", 0, 0, 0.5], ["F", "18f", 0.0512, 0.204, 0.6279]], "relaxed_in": "r²SCAN", "starting_structure": "a calculated one from the Materials Project"}, "values": {"infrared_active_lines": 8, "strongest_line_cm-1": 672, "its_intensity_km_per_mol": 659, "total_intensity_km_per_mol": 1443, "highest_polar_longitudinal_frequency_cm-1": 722, "lines": [{"frequency_cm-1": 67, "symmetry": "Ag", "relative_intensity": null, "raman_active": true, "kinetic_energy": "F 100%", "motion": "turns AsF₆ groups"}, {"frequency_cm-1": 69, "symmetry": "Eu (⊥ c)", "relative_intensity": 7, "raman_active": false, "kinetic_energy": "Cs 59%, F 26%, As 15%"}, {"frequency_cm-1": 72, "symmetry": "Eg", "relative_intensity": null, "raman_active": true, "kinetic_energy": "F 100%", "motion": "turns AsF₆ groups"}, {"frequency_cm-1": 75, "symmetry": "Au (∥ c)", "relative_intensity": 5, "raman_active": false, "kinetic_energy": "Cs 59%, F 27%"}, {"frequency_cm-1": 232, "symmetry": "Au (∥ c)", "relative_intensity": 0, "raman_active": false, "kinetic_energy": "F 100%", "motion": "bends AsF₆ groups"}, {"frequency_cm-1": 241, "symmetry": "Eu (⊥ c)", "relative_intensity": 0, "raman_active": false, "kinetic_energy": "F 100%", "motion": "bends AsF₆ groups"}, {"frequency_cm-1": 359, "symmetry": "Ag", "relative_intensity": null, "raman_active": true, "kinetic_energy": "F 100%", "motion": "bends AsF₆ groups"}, {"frequency_cm-1": 360, "symmetry": "Eg", "relative_intensity": null, "raman_active": true, "kinetic_energy": "F 100%", "motion": "bends AsF₆ groups"}, {"frequency_cm-1": 375, "symmetry": "Eu (⊥ c)", "relative_intensity": 34, "raman_active": false, "kinetic_energy": "F 68%, As 32%", "motion": "bends AsF₆ groups"}, {"frequency_cm-1": 384, "symmetry": "Au (∥ c)", "relative_intensity": 22, "raman_active": false, "kinetic_energy": "F 66%, As 34%", "motion": "bends AsF₆ groups"}, {"frequency_cm-1": 560, "symmetry": "Eg", "relative_intensity": null, "raman_active": true, "kinetic_energy": "F 100%", "motion": "stretches As–F antisymmetrically"}, {"frequency_cm-1": 666, "symmetry": "Ag", "relative_intensity": null, "raman_active": true, "kinetic_energy": "F 100%", "motion": "stretches As–F symmetrically"}, {"frequency_cm-1": 672, "symmetry": "Eu (⊥ c)", "relative_intensity": 100, "raman_active": false, "kinetic_energy": "F 71%, As 29%", "motion": "stretches As–F antisymmetrically"}, {"frequency_cm-1": 674, "symmetry": "Au (∥ c)", "relative_intensity": 51, "raman_active": false, "kinetic_energy": "F 71%, As 29%", "motion": "stretches As–F antisymmetrically"}]}, "ground_state": {"method": "r²SCAN", "program": "dft", "energy_above_hull_meV_per_atom": 0, "magnetic_order": "none"}, "notes_on_the_results": {"notes": ["The Born charges, as means over directions and each element's atoms, are 1.34 for Cs, 3.92 for As and −0.88 for F. A line's dipole needn't follow from the mean Born charges, since their principal values run from −1.32 to −0.60 for F."]}, "run_times": {"this_property": ["r²SCAN DFPT Γ-point phonons, permittivity and Born charges with their ground state (8 atoms, 81 k-points, further k-points of its own for the field's response): 9 s on 16 vCPUs (AMD EPYC)."]}}